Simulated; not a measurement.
{"formula": "BaAl2Ti2O8", "space_group": "P-3", "property": "lattice thermal conductivity", "of": {"temperature_K": 300}, "method": {"name": "the phonons' Boltzmann equation with three-phonon, four-phonon and isotope scattering, and wave-like tunnelling between branches, on forces from r²SCAN", "program": "The DFT code, phono3py 4.13 and FourPhonon 1.3, with our own scripts for the force constants", "known_error": "In our test of r²SCAN near 300 K on 44 crystals that are bonded in three dimensions, it lay typically 13% above single crystals' measured values and 50% above polycrystals', and one in ten was off by a factor of 2."}, "notes": ["The crystal is taken as perfectly ordered, and any mixing of its elements on one kind of site, as in a solid solution, would usually lower the conductivity, and greatly if their masses differ widely.", "The conductivity is a mean over directions, for the perfect lattice as it is at 0 K, whether or not that survives to this temperature.", "The force constants were fitted to the forces in 108 randomly displaced supercells, with Born charges found by perturbation theory with r²SCAN.", "The strongest bonds set the cubic forces' share, which says little of a loosely held atom.", "The carriers' medians are weighted by the heat that each mode carries, and that of the free path needn't be the product of the other two. These medians follow whichever modes still carry the heat, so more scattering can raise them.", "Branches are counted from the lowest at each wavevector.", "The phonons' mesh has 567 wavevectors, and a listed mode's share of the heat is that of all its equivalent wavevectors together. The modes nearest Γ also stand for the longer waves that the mesh misses, so their shares, and those of the lowest frequencies, depend on the mesh.", "Tunnelling between branches is in the conductivity, and is left out of the shares of the heat and of the medians.", "An element's sites are numbered in the order in which the structure lists them.", "Wavevectors q are in the reciprocal axes of the conventional cell.", "The remaining notes are on the crystal's structure and ground state.", "In a wide-gap oxide of Ti, V, Nb, Ta, Mo or W, the gap in r²SCAN is typically 0 to 15% below the measured edge of absorption, by our tests."], "structure": {"cell": {"a": 5.543, "c": 7.996}, "sites": [["Ba", "1a", 0, 0, 0], ["Al", "2d", "1/3", "2/3", 0.2791], ["Ti", "2d", "1/3", "2/3", 0.716], ["O", "2d", "1/3", "2/3", 0.4961], ["O", "6g", 0.0062, 0.4122, 0.2012]], "relaxed_in": "r²SCAN", "starting_structure": "a calculated one, made by putting other elements into a structure from the Materials Project or the Crystallography Open Database and relaxing it with the learned potential PET-OMat"}, "values": {"conductivity_W_per_m_K": 3.7, "conductivity_by_axis_W_per_m_K": {"a": 4.3, "b": 4.3, "c": 2.4}, "isotopically_pure_conductivity_W_per_m_K": 3.7, "conductivity_in_100_nm_grains_W_per_m_K": 3.0, "conductivity_by_axis_within_one_100_nm_grain_W_per_m_K": {"a": 3.6, "b": 3.6, "c": 1.8}, "frequency_below_which_heat_is_carried_in_100_nm_grains_cm-1": {"50%": 92, "90%": 303}, "percent_of_heat_by_the_lowest_three_branches_in_100_nm_grains": 44, "lattice_thermal_diffusivity_mm2_per_s": 2.1, "isochoric_heat_capacity_MJ_per_m3_K": 1.8, "heat_carriers": {"median_free_path_nm": 8.2, "median_speed_km_per_s": 2.5, "median_lifetime_ps": 4.0, "percent_of_heat_capacity_that_carries_half_the_heat": 4.1}, "frequency_below_which_heat_is_carried_cm-1": {"50%": 65, "90%": 280}, "percent_of_heat_by_frequency_cm-1": {"0 to 50": 39, "50 to 100": 22, "100 to 150": 13, "150 to 200": 6, "200 to 250": 7, "250 to 300": 6, "300 to 350": 3, "350 to 400": 1, "over 400": 5}, "percent_of_heat_by_branch": {"1": 20, "2": 20, "3": 13, "4": 6, "5": 4, "6": 4, "7 to 39": 34}, "modes_that_carry_the_most_heat": [{"branch": 3, "at": "q = (1/9, 0, 0)", "equivalent_wavevectors": 6, "frequency_cm-1": 48, "speed_km_per_s": 5.6, "lifetime_ps": 13, "percent_of_heat": 4.9}, {"branch": 2, "at": "q = (1/9, 0, 0)", "equivalent_wavevectors": 6, "frequency_cm-1": 25, "speed_km_per_s": 3.1, "lifetime_ps": 31, "percent_of_heat": 3.5}, {"branch": 2, "at": "q = (1/9, 0, 1/7)", "equivalent_wavevectors": 6, "frequency_cm-1": 30, "speed_km_per_s": 2.9, "lifetime_ps": 38, "percent_of_heat": 3.0}, {"branch": 2, "at": "q = (0, 1/9, 1/7)", "equivalent_wavevectors": 6, "frequency_cm-1": 30, "speed_km_per_s": 2.9, "lifetime_ps": 32, "percent_of_heat": 2.7}, {"branch": 1, "at": "q = (1/9, 0, 0)", "equivalent_wavevectors": 6, "frequency_cm-1": 21, "speed_km_per_s": 2.5, "lifetime_ps": 30, "percent_of_heat": 2.2}, {"branch": 3, "at": "q = (0, 0, 1/7)", "equivalent_wavevectors": 2, "frequency_cm-1": 33, "speed_km_per_s": 5.4, "lifetime_ps": 20, "percent_of_heat": 1.9}, {"branch": 1, "at": "q = (0, 1/9, 1/7)", "equivalent_wavevectors": 6, "frequency_cm-1": 30, "speed_km_per_s": 2.8, "lifetime_ps": 23, "percent_of_heat": 1.8}, {"branch": 3, "at": "q = (1/9, 0, 1/7)", "equivalent_wavevectors": 6, "frequency_cm-1": 56, "speed_km_per_s": 5.1, "lifetime_ps": 6.7, "percent_of_heat": 1.7}], "heat_capacity_weighted_anharmonic_linewidth_percent_of_frequency": 2.1, "cubic_forces_at_classical_thermal_displacements_percent_of_harmonic": 15, "four_phonon_percent_of_heat_carrying_phonons_scattering": 10, "tunnelling_percent_of_conductivity": 9}, "ground_state": {"method": "r²SCAN", "program": "dft", "energy_above_hull_meV_per_atom": 60, "magnetic_order": "none"}, "notes_on_the_results": {"notes": ["The conductivity would be 11% higher without four-phonon scattering, and 3% lower in the relaxation-time approximation.", "Our own correction for the longest sound waves, which phono3py's mesh samples poorly, gives 10% of the conductivity.", "The grains' walls are taken to scatter every phonon. The conductivity in grains includes 0.32 W/(m K) of tunnelling, which was calculated again with the walls' scattering added to the modes' widths. The values by axis within one grain include tunnelling.", "Tunnelling isn't calculated again for the mean values without four-phonon scattering and with one isotope of each element, but is held at 0.32 W/(m K).", "By the fitted force constants, the lowest optical mode at Γ is 83 cm⁻¹, moving the atoms mostly perpendicular to c, with 51% of its kinetic energy on O (47% on O2), 32% on Ti and 17% on Al; and the lowest mode of the waves that double the cell, at L, is 19 cm⁻¹, moving the atoms mostly perpendicular to c, with 51% of its kinetic energy on Ba, 27% on O (22% on O2) and 14% on Ti. Under 40 cm⁻¹ the fit can be off by tens of cm⁻¹, and can hide a weak instability. A mode can be low because its atoms are heavy, so these shares needn't show which atom is held most loosely.", "A separate calculation of its harmonic spectrum, by frozen waves, found no imaginary mode at its own wavevectors."]}, "run_times": {"this_property": ["Drawing of randomly displaced supercells: 2 s on 4 vCPUs (AMD EPYC).", "r²SCAN single point, 80 runs: from 6 s (65 atoms, 4 k-points) to 14 s (65 atoms, 2×2×2 k-mesh) on 16 vCPUs (AMD EPYC), summing to 13 min.", "r²SCAN single point, 32 runs: from 12 s (39 atoms, 6 k-points) to 22 s (65 atoms, 3 k-points) on 4 vCPUs (AMD EPYC), summing to 8.6 min.", "r²SCAN DFPT permittivity and Born charges with their ground state (13 atoms, 48 k-points, further k-points of its own for the field's response): 9 s on 16 vCPUs (AMD EPYC).", "phono3py and FourPhonon, phonon Boltzmann transport with three-phonon scattering and randomly sampled four-phonon processes, after a fit of force constants to given forces (13 atoms, 567 three-phonon q-points): 3.0 min on 16 vCPUs (AMD EPYC).", "Together these used 4.8 vCPU-hours."]}}